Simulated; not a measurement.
{"formula": "MnAl2O4", "space_group": "Fd-3m", "property": "relaxed structure and ground state", "method": {"name": "BLYP", "program": "dft", "in_general": "The crystal is relaxed with density functional theory in a plane-wave PAW code, using BLYP, a GGA functional, with spin. DFT starts from a learned potential's guess (PET-MAD or PET-OMat) where that lies near the starting structure, and from the starting structure too where the guess goes far. A few collinear magnetic orders are tried wherever a moment survives, and the relaxation keeps the starting symmetry unless such an order lowers it. All this is at 0 K, for perfectly ordered crystals, without zero-point energy, spin–orbit coupling, a Hubbard U or long-range dispersion forces."}, "values": {"volume_Å3_per_atom": 10.31, "density_g_per_cm3": 3.98, "formation_energy_eV_per_atom": -2.726, "band_gap_eV": 2.37, "least_direct_gap_eV": 2.37, "magnetic_order": "antiferromagnetic", "net_spin_moment_μB_per_formula_unit": 0.0, "largest_atomic_spin_moment_μB": 3.9}, "structure": {"origin_choice": 2, "cell": {"a": 8.327}, "sites": [["Mn", "8a", 0.125, 0.125, 0.125], ["Al", "16d", 0.5, 0.5, 0.5], ["O", "32e", 0.2663, 0.2663, 0.2663]], "relaxed_in": "BLYP", "starting_structure": "a calculated one from the Materials Project", "before_relaxation": {"space_group": "Fd-3m", "origin_choice": 2, "cell": {"a": 8.187}, "sites": [["Mn", "8a", 0.125, 0.125, 0.125], ["Al", "16d", 0.5, 0.5, 0.5], ["O", "32e", 0.2664, 0.2664, 0.2664]]}}, "notes_on_the_results": {"notes": ["Relaxed MnAl₂O₄: space group Fd-3m, 14 atoms in the primitive cell, 10.31 Å³ per atom, 3.98 g/cm³", "Neighbours: Mn has 4 O at 2.04 Å [MnO₄ tetrahedron]. Al has 6 O at 1.96 Å [AlO₆ octahedron, angles 82 to 98°]. O has 3 Al at 1.96 Å and 1 Mn at 2.04 Å. The shortest Al–Al distance is 2.94 Å, Mn–Al 3.45 Å and Mn–Mn 3.61 Å.", "Formation energy: −2.726 eV per atom, from α-Mn (space group I-43m, taken as ferrimagnetic, unlike the real metal), fcc Al (space group Fm-3m) and O₂ molecules.", "Magnetism: antiferromagnetic, with no net moment. Spins are opposed in all of the Mn–Mn pairs at 3.61 Å. The spins form alternating (100) layers, 2.1 Å apart. The moments within atomic spheres, whose radii are about 0.4 of each atom's shortest bond and so grow with it, are Mn ±3.90, O ±0.06 μB.", "This is the lowest state found from five collinear starts. On the structure relaxed from parallel spins, rougher runs with fewer k-points give the states these energies in meV per Mn, by the share of Mn–Mn pairs that are opposed: this order (all at 3.61 Å), −55; 3/4 at 3.61 Å, −46; half at 3.61 Å, −35; 1/4 at 3.61 Å, −19.7; parallel, 0. With the full k-points, and relaxed only where that promised a gain, this state lies 55 meV per Mn below parallel spins. This order promised next to none, so its structure is the one to which the parallel start relaxed.", "Band gap (BLYP): 2.37 eV, direct, at Γ. The valence bands are as high at a point near k = (0.29, 0.29, 0), to within 0.01 eV. Here k is in the reciprocal axes of the conventional cell."]}, "run_times": {"this_calculation": ["BLYP single point, 8 runs (spin-polarised): from 4 s (14 atoms, 4×4×4 k-mesh) to 7 s (14 atoms, 7×7×7 k-mesh) on 4 vCPUs (AMD EPYC), summing to 43 s.", "BLYP relaxation (14 atoms, 4×4×4 k-mesh, spin-polarised, 5 steps): 6 s on 4 vCPUs (AMD EPYC).", "BLYP single point with band energies, 2 runs (14 atoms, 7×7×7 k-mesh, spin-polarised): 8 s (bands at 9 k-points) and 12 s (bands at 33 k-points) on 4 vCPUs (AMD EPYC).", "Together these used 4.6 vCPU-minutes."]}}